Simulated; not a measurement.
{"about": "The threshold displacement energy is the least kinetic energy that one atom of a crystal has to be given for a defect to be left behind. It decides which ions and electrons damage the crystal in plasma etching, ion implantation and electron microscopy, and it depends strongly on the direction of the kick.", "case": "Te, bonded to 3 Sb, in Sb2Te3 (tetradymite structure), kicked in one direction (random direction 3, along [−0.48 1 −0.52 −0.01], 46° from pointing at a bonded neighbour)", "series": ["Displacing Te, bonded to 3 Sb, in Sb2Te3 (tetradymite structure), as the kick's direction (indexed in hexagonal axes) changes", "Displacing an atom X, bonded to 3 A, in crystals A2X3 of the tetradymite structure, with the kick's direction fixed (random direction 3, along [−0.48 1 −0.52 −0.01], 46° from pointing at a bonded neighbour), as the crystal changes"], "method": "Born–Oppenheimer molecular dynamics in r²SCAN, in VASP (plane waves to 300 eV, the PAW files Sb, Te, one mean-value k-point, no spin, and Gaussian smearing of 0.1 eV), in a cell of 140 atoms at the lattice constants of r²SCAN+rVV10. One atom of the relaxed crystal is given the kick, and our own velocity Verlet integrator moves the atoms on VASP's forces. Friction on the half of the atoms that lie farthest from the kick stands in for the rest of the crystal. A trajectory ends once every atom is back on a site of its own element, though not necessarily its first one, or once the damage has stopped changing. What is left is then relaxed, and counts as damage if an atom is still out of place and the cell lies over 0.5 eV above the perfect one. The kick is raised in strides of 20%, or more while no atom gets far, and the first stride that leaves damage is halved. Where an atom first went over 1.8 bonds and came back, at under two thirds of the threshold, the kicks 9.5% on either side are tried too. This is the bulk crystal, in which the next layer stops an atom that would leave a monolayer.", "limits": "The nuclei are classical and start at rest, with no thermal or zero-point motion, which would blur the threshold. The electrons stay in their lowest state without spin, so excited states and doping play no part. The cell as a whole is neutral, though a vacancy and an interstitial in it can take opposite charges. Damage counts as lasting if it's still there at the end, however small the barrier to its healing, so much of it may not survive at room temperature. A stronger kick doesn't always leave more damage, and a narrow window of damage can be missed between the kicks that were tried, or below them.", "tests_of_the_method": "The cell's size, the friction and the rules for ending a trajectory were tested without DFT, on 180 thresholds in eight classical models of Si, diamond, SiC, GaN, CdTe, quartz and MgO, against longer runs in cells of about 4,000 atoms with no friction, and with the damage relaxed in both. Of the thresholds for any damage, 60% were the same and 86% within 20%, but 8% differed by over a factor of 1.5, and those for a vacancy and an interstitial did about as well. In the same models a search in steps of 9.5% found a lower window of damage in a tenth of the cases, a median 30% lower. The PAW files' errors at short range are from two free atoms' energy in r²SCAN, in VASP at 400 eV, less that with all electrons, in PySCF. Of 24 relaxed vacancy–interstitial pairs that were drawn at random (in Al2O3, AlN, GaAs, Ge, MgO, Si3N4, SiC, SiGe, SiO2), and run for 0.5 ps at about 250 K, 24 lasted. ", "lab_check": "In crystals of this sort these thresholds haven't been checked against measurements. In oxides, the same method's least thresholds for O came out 60% and 72% under two measured ones.", "crystal_in_r²SCAN": {"name": "Sb2Te3 (tetradymite structure)", "axes_in_which_directions_are_indexed_Å": {"a": [4.286, 0.0, 0.0], "b": [-2.143, 3.712, 0.0], "c": [0.0, 0.0, 31.085]}, "volume_per_atom_Å³": 32.96, "masses_Da": {"Sb": 121.76, "Te": 127.6}, "shortest_distance_between_the_supercell's_images_Å": 17.2, "the_struck_atom's_bonds_Å": {"Sb": [2.99, 3.0, 3.01]}, "note": "The cell, and so its axes and volume, are r²SCAN+rVV10's.", "the_struck_atom's_Bader_charge": -0.34, "mean_Bader_charges": {"Sb": 0.59, "Te": -0.39}}, "direction": {"name": "random direction 3, along [−0.48 1 −0.52 −0.01], 46° from pointing at a bonded neighbour", "unit_vector": [-0.481, 0.876, -0.04], "atoms_near_its_line": [{"element": "Sb", "ahead_Å": 2.09, "aside_Å": 2.15}, {"element": "Te", "ahead_Å": 4.28, "aside_Å": 0.19}]}, "threshold_displacement_energy_in_r²SCAN": {"for_any_lasting_damage": {"eV": 13.7, "between_eV": [13.1, 14.3]}, "for_a_vacancy_and_an_interstitial": {"eV": 13.7, "between_eV": [13.1, 14.3]}, "about": "Each is the middle of the two kicks that it lies between. The second needs an empty site: one that is left over when as many sites as possible are each given an atom of their own, within 0.8 of their shortest bond, or 0.65 for an atom of another element that has a nearer site. The second is usually sought up to three times the first, or 153 eV. The first also counts switched bonds and swapped atoms, if they cost over 0.5 eV. Either counts damage among any of the crystal's elements, and not only the struck one."}, "kicks_tried_in_r²SCAN": [{"kick_eV": 6.91, "outcome": "no damage: the crystal healed", "farthest_move_of_the_struck_atom_Å": 2.55, "most_kinetic_energy_of_another_atom_eV": 0.9, "fs": 603, "steps": 92, "drift_in_energy_as_percent_of_the_kick": 0.3}, {"kick_eV": 8.29, "outcome": "no damage: the crystal healed as it was relaxed", "farthest_move_of_the_struck_atom_Å": 3.27, "most_kinetic_energy_of_another_atom_eV": 1.6, "fs": 499, "steps": 78, "drift_in_energy_as_percent_of_the_kick": -0.6}, {"kick_eV": 9.95, "outcome": "no damage: the crystal healed", "farthest_move_of_the_struck_atom_Å": 3.73, "most_kinetic_energy_of_another_atom_eV": 2.6, "fs": 943, "steps": 140, "drift_in_energy_as_percent_of_the_kick": -0.1}, {"kick_eV": 11.9, "outcome": "no damage: the crystal healed", "farthest_move_of_the_struck_atom_Å": 4.05, "most_kinetic_energy_of_another_atom_eV": 3.8, "fs": 940, "steps": 143, "drift_in_energy_as_percent_of_the_kick": -0.6}, {"kick_eV": 13.1, "outcome": "no damage: the crystal healed", "farthest_move_of_the_struck_atom_Å": 4.22, "most_kinetic_energy_of_another_atom_eV": 4.6, "fs": 1188, "steps": 178, "drift_in_energy_as_percent_of_the_kick": -0.5}, {"kick_eV": 14.3, "outcome": "damage (empty sites: 1 Te; atoms between sites or sharing one: 2 Te)", "farthest_move_of_the_struck_atom_Å": 4.38, "most_kinetic_energy_of_another_atom_eV": 5.5, "stored_energy_eV": 3.42, "fs": 914, "steps": 143, "drift_in_energy_as_percent_of_the_kick": -0.4}], "course_of_the_weakest_damaging_kick_in_r²SCAN": {"kick_eV": 14.3, "columns": ["fs", "the struck atom's distance from its site, Å", "its kinetic energy, eV", "the cell's potential energy, eV"], "rows": [[7.62, 0.35, 14.06, 0.24], [12.51, 0.58, 13.65, 0.64], [17.49, 0.8, 13.02, 1.26], [25.22, 1.14, 11.73, 2.44], [36.23, 1.58, 10.07, 3.58], [54.71, 2.22, 6.22, 6.02], [80.54, 2.67, 1.86, 5.41], [119.08, 3.01, 0.58, 7.45], [179.17, 3.45, 0.35, 9.17], [261.67, 4.07, 0.39, 9.26], [396.67, 4.31, 0.23, 8.21], [591.67, 3.77, 0.14, 6.49], [884.17, 4.04, 0.15, 6.34]], "highest_potential_energy": {"eV": 9.96, "as_percent_of_the_kick": 70, "fs": 209.2, "the_struck_atom's_distance_from_its_site_Å": 3.66}, "most_kinetic_energy_of_another_atom": {"element": "Te", "eV": 5.47, "fs": 84.5}, "closest_approaches_Å": {"Sb–Sb": 3.3, "Sb–Te": 2.37, "Te–Te": 2.18}, "error_of_the_PAW_files_for_two_free_atoms_that_close_as_percent_of_the_kick": {"Sb–Te": 0.0, "Te–Te": 0.0}}, "what_it_leaves_in_r²SCAN": {"kick_eV": 14.3, "the_struck_atom_ends": "on another site of its own element, 4.0 Å from its start", "empty_sites": [{"element": "Te", "from_the_struck_atom's_site_Å": 0.0}], "atoms_out_of_place": 2, "those_atoms": [{"atom": "another Te (number 8)", "moved_Å": 3.15, "nearest_site": "Te", "from_that_site_Å": 1.23, "from_the_nearest_empty_site_or_its_periodic_image_Å": 7.42, "shares_that_site_with_number": 13, "neighbours_Å": [["Te", 2.74], ["Sb", 2.91], ["Sb", 3.04], ["Te", 3.41], ["Te", 3.44]]}, {"atom": "another Te (number 13)", "moved_Å": 1.6, "nearest_site": "Te", "from_that_site_Å": 1.6, "from_the_nearest_empty_site_or_its_periodic_image_Å": 10.09, "shares_that_site_with_number": 8, "neighbours_Å": [["Te", 2.74], ["Sb", 2.83], ["Te", 3.12], ["Te", 3.21]]}], "atoms_that_took_a_like_atom's_site": 1, "stored_energy_eV": 3.42, "stored_as_percent_of_the_kick": 24}, "energies_by_method": {"about": "Single points in VASP, without spin, on the r²SCAN structures from the kick of 14.3 eV, each less the perfect cell's energy in the same method. They show how far the methods agree on the energies behind the threshold, and aren't thresholds themselves.", "potential_energy_of_its_highest_frame": {"r²SCAN": {"eV": 9.96}, "PBEsol": {"eV": 8.72, "percent_over_r²SCAN": -12.5}, "RPBE": {"eV": 9.57, "percent_over_r²SCAN": -3.9}, "HSE06": {"eV": 9.36, "percent_over_r²SCAN": -6.0}, "with_other_settings": {"r²SCAN on four k-points": {"eV": 9.92, "percent_over_r²SCAN": -0.4}}, "the_methods_agree_on_its_sign": true}, "energy_stored_in_the_relaxed_damage": {"r²SCAN": {"eV": 3.42}, "PBEsol": {"eV": 2.88, "percent_over_r²SCAN": -15.8}, "RPBE": {"eV": 3.27, "percent_over_r²SCAN": -4.2}, "HSE06": {"eV": 3.09, "percent_over_r²SCAN": -9.7}, "with_other_settings": {"r²SCAN on four k-points": {"eV": 3.36, "percent_over_r²SCAN": -1.6}}, "the_methods_agree_on_its_sign": true}, "spin": "In r²SCAN, a start from parallel moments on the atoms around the damage finds no lower state with spin."}, "projectiles_from_r²SCAN's_threshold_for_any_damage": {"about": "The least energy with which each could hand a free atom of this element 13.7 eV, in one head-on collision. These aren't a real ion's thresholds: it loses energy on its way in and pushes on several atoms at once, but in a compound can hand on more by way of another element's atom.", "ions_eV": {"H": 440.0, "He": 116.0, "B": 47.6, "F": 30.4, "Ar": 18.9, "As": 14.7, "Xe": 13.7}, "electron_keV": 526.0}, "structures": {"about": "Lengths are in Å, positions are Cartesian, and atoms are counted from 0.", "primitive_cell": {"symbols": ["Sb", "Sb", "Te", "Te", "Te"], "cell": [[2.1429, 1.2372, 10.3616], [-2.1429, 1.2372, 10.3616], [0.0, -2.4744, 10.3616]], "positions": [[0.0, 0.0, 12.3389], [0.0, 0.0, 18.7458], [0.0, 0.0, 0.0], [0.0, 0.0, 6.6796], [0.0, 0.0, 24.4051]]}, "struck_atom_of_the_primitive_cell": 3, "supercell_in_primitive_vectors": [[-4, 1, 2], [0, 3, -4], [0, -4, 3]], "struck_atom_of_the_supercell": {"number": 3, "starts_at": [-2.148, -13.604, -14.039]}, "supercell_after_the_kick_of_14.3_eV": {"symbols": ["Sb", "Sb", "Te", "Te", "Te", "Sb", "Sb", "Te", "Te", "Te", "Sb", "Sb", "Te", "Te", "Te", "Sb", "Sb", "Te", "Te", "Te", "Sb", "Sb", "Te", "Te", "Te", "Sb", "Sb", "Te", "Te", "Te", "Sb", "Sb", "Te", "Te", "Te", "Sb", "Sb", "Te", "Te", "Te", "Sb", "Sb", "Te", "Te", "Te", "Sb", "Sb", "Te", "Te", "Te", "Sb", "Sb", "Te", "Te", "Te", "Sb", "Sb", "Te", "Te", "Te", "Sb", "Sb", "Te", "Te", "Te", "Sb", "Sb", "Te", "Te", "Te", "Sb", "Sb", "Te", "Te", "Te", "Sb", "Sb", "Te", "Te", "Te", "Sb", "Sb", "Te", "Te", "Te", "Sb", "Sb", "Te", "Te", "Te", "Sb", "Sb", "Te", "Te", "Te", "Sb", "Sb", "Te", "Te", "Te", "Sb", "Sb", "Te", "Te", "Te", "Sb", "Sb", "Te", "Te", "Te", "Sb", "Sb", "Te", "Te", "Te", "Sb", "Sb", "Te", "Te", "Te", "Sb", "Sb", "Te", "Te", "Te", "Sb", "Sb", "Te", "Te", "Te", "Sb", "Sb", "Te", "Te", "Te", "Sb", "Sb", "Te", "Te", "Te"], "cell": [[-10.7144, -8.6604, -10.3616], [-6.4286, 13.6091, -10.3616], [8.5715, -12.3719, -10.3616]], "positions": [[-2.12, -13.65, -8.33], [-2.14, -13.41, -1.88], [-2.15, -13.58, -20.72], [-4.12, -10.12, -13.92], [-2.19, -13.59, 3.71], [-4.25, -9.92, -8.28], [-4.31, -9.87, -2.0], [-4.3, -9.92, -20.79], [-6.2, -7.39, -14.18], [-4.36, -9.86, 3.68], [-6.42, -6.18, -8.4], [-6.41, -6.21, -2.02], [-6.45, -6.19, -20.81], [-7.09, -4.83, -14.56], [-6.51, -6.23, 3.64], [-6.47, -8.67, 1.9], [-6.21, -8.85, 8.52], [-6.4, -8.71, -10.29], [-6.43, -8.66, -3.72], [-6.39, -8.66, 14.04], [-8.56, -2.45, -8.41], [-8.48, -2.5, -1.9], [-8.61, -2.44, -20.76], [-8.65, -2.21, -13.91], [-8.56, -2.54, 3.68], [-8.63, -4.98, 1.91], [-8.55, -4.68, 8.53], [-8.54, -4.94, -10.36], [-8.56, -4.89, -3.68], [-8.55, -4.93, 14.01], [-10.73, 1.25, -8.35], [-10.68, 0.75, -2.07], [-10.69, 1.24, -20.7], [-10.71, 1.28, -14.03], [-10.68, 1.2, 3.76], [-2.12, -6.29, -8.5], [-2.16, -6.19, -1.99], [-2.17, -6.15, -20.72], [-2.15, -6.24, -14.01], [-2.16, -6.16, 3.75], [-2.15, -8.62, 2.03], [-2.13, -8.76, 8.4], [-2.03, -8.8, -10.27], [-2.15, -8.63, -3.71], [-2.13, -8.65, 14.02], [-4.26, -2.47, -8.38], [-4.24, -2.47, -1.98], [-4.31, -2.46, -20.79], [-4.26, -2.34, -13.94], [-4.28, -2.49, 3.7], [-4.28, -4.99, 2.04], [-4.26, -4.96, 8.4], [-4.3, -4.97, -10.41], [-4.28, -4.93, -3.7], [-4.28, -4.97, 13.99], [-6.44, 1.31, -8.31], [-6.44, 1.2, -2.01], [-6.38, 1.22, -20.65], [-6.43, 1.31, -14.01], [-6.37, 1.19, 3.74], [-6.42, -1.23, 1.99], [-6.38, -1.14, 8.42], [-6.42, -1.03, -10.26], [-6.42, -1.26, -3.67], [-6.41, -1.22, 14.05], [-8.52, 2.42, 2.05], [-8.58, 2.54, 8.41], [-8.58, 2.6, -10.3], [-8.64, 2.34, -3.65], [-8.59, 2.58, 14.09], [2.12, -8.62, 1.96], [2.16, -8.72, 8.37], [2.15, -8.71, -10.35], [2.1, -8.61, -3.71], [2.15, -8.65, 14.04], [-0.03, -2.52, -8.39], [-0.05, -2.53, -1.92], [-0.06, -2.5, -20.67], [-0.02, -2.51, -14.09], [-0.01, -2.46, 3.72], [0.0, -4.91, 2.05], [0.0, -5.04, 8.29], [0.01, -4.99, -10.4], [-0.05, -4.92, -3.68], [0.01, -4.97, 13.99], [-2.16, 1.25, -8.41], [-2.12, 1.23, -2.06], [-2.13, 1.23, -20.7], [-2.15, 1.27, -14.07], [-2.11, 1.26, 3.69], [-2.17, -1.24, 2.0], [-2.15, -1.26, 8.31], [-2.13, -1.24, -10.39], [-2.12, -1.26, -3.7], [-2.13, -1.24, 13.97], [-4.25, 2.45, 2.0], [-4.3, 2.54, 8.31], [-4.3, 2.58, -10.33], [-4.3, 2.42, -3.73], [-4.29, 2.49, 13.99], [-6.42, 6.14, 1.96], [-6.47, 6.21, 8.37], [-6.46, 6.24, -10.33], [-6.45, 6.11, -3.7], [-6.4, 6.24, 14.07], [6.35, -8.66, 1.82], [6.43, -8.67, 8.41], [6.43, -8.69, -10.37], [6.41, -8.56, -3.7], [6.44, -8.59, 14.03], [4.29, -4.93, 2.03], [4.27, -4.98, 8.36], [4.28, -5.03, -10.47], [4.27, -4.94, -3.67], [4.27, -4.95, 13.99], [2.14, -1.22, 1.99], [2.12, -1.27, 8.35], [2.13, -1.31, -10.47], [2.04, -1.37, -3.6], [2.06, -1.35, 13.81], [0.04, 2.51, 2.0], [-0.03, 2.51, 8.3], [-0.06, 2.48, -10.46], [0.05, 2.44, -3.64], [-0.15, 2.41, 13.76], [-0.08, -0.09, 12.1], [0.02, -0.21, 18.82], [0.01, 0.0, 0.03], [-0.02, 0.02, 6.63], [0.02, 0.03, 24.42], [-2.13, 6.18, 1.94], [-2.11, 6.3, 8.39], [-2.18, 6.26, -10.45], [-2.14, 6.13, -3.69], [-2.15, 6.12, 14.02], [-4.31, 9.83, 1.83], [-4.25, 9.81, 8.44], [-4.31, 9.9, -10.31], [-4.3, 9.86, -3.73], [-4.27, 9.9, 14.09]]}}, "run_times": ["r²SCAN+rVV10 relaxation of the crystal's own cell in VASP (5 atoms): 5,179 s on 16 vCPUs (AMD EPYC).", "r²SCAN relaxation in VASP (140 atoms): 598 s on 32 vCPUs (AMD EPYC).", "a leg of a r²SCAN trajectory in VASP, 14 runs (140 atoms): 254 to 3,735 s each on 32 vCPUs (AMD EPYC, Intel Xeon).", "r²SCAN relaxation after a trajectory, in VASP, 2 runs (140 atoms): 731 to 949 s each on 32 vCPUs (AMD EPYC).", "single points in VASP (r²SCAN, PBEsol, RPBE), 3 runs (140 atoms): 188 to 414 s each on 32 vCPUs (AMD EPYC).", "single point in VASP (r²SCAN), 4 runs (140 atoms): 495 to 765 s each on 32 vCPUs (AMD EPYC).", "single points in VASP (r²SCAN, HSE06), 3 runs (140 atoms): 4,343 to 4,995 s each on 32 vCPUs (AMD EPYC, Intel Xeon).", "r²SCAN single point in VASP, with Bader's charges by critic2 (140 atoms): 302 s on 32 vCPUs (Intel Xeon)."]}